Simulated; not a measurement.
{"formula": "MgTi3Zn4", "space_group": "Pmmm", "property": "Bader charges", "method": {"name": "r²SCAN, with Bader's analysis of the density", "program": "our DFT code", "known_error": "In our tests on over 100 crystals, our DFT code's and VASP's mean charges of an element differed by 0.01 e in the median, and by about 0.3 e at most, in perchlorates, where our DFT code's match a calculation with all the electrons."}, "notes": ["Sites are numbered by element in the order of the structure's list, and are given only where an element's atoms differ by 0.05 e or more.", "A Bader charge is not an oxidation state: in a salt it's usually smaller, and in an alloy it also counts how the atoms share the space.", "Our own script averages the atoms' charges, and gives any maximum of the density on a bond between two like atoms of a non-metal or metalloid to those atoms.", "Electrons between the atoms, as in an electride, count as an atom's unless the density has a maximum there.", "The remaining notes are on the crystal's structure and ground state.", "r²SCAN can give a metal moments that are too large, or that the real one lacks, and can choose the wrong order."], "structure": {"cell": {"a": 3.266, "b": 4.37, "c": 8.774}, "sites": [["Mg", "1a", 0, 0, 0], ["Ti", "1c", 0, 0, 0.5], ["Ti", "2r", 0, 0.5, 0.2533], ["Zn", "1f", 0.5, 0.5, 0], ["Zn", "1h", 0.5, 0.5, 0.5], ["Zn", "2s", 0.5, 0, 0.2537]], "relaxed_in": "r²SCAN", "starting_structure": "a calculated one from the Alexandria database"}, "values": {"mean_charges_e": {"Mg": 1.56, "Ti": 1.07, "Zn": -1.19}, "charges_of_unlike_sites_e": {"Zn1": -1.44, "Zn2": -1.01, "Zn3": -1.15}, "mean_basin_volumes_Å3": {"Mg": 5.8, "Ti": 12.4, "Zn": 20.5}}, "ground_state": {"method": "r²SCAN", "program": "our DFT code", "energy_above_hull_meV_per_atom": 53, "magnetic_order": "antiferromagnetic"}, "run_times": {"this_property": ["Our DFT code, r²SCAN single point with Bader charges (16 atoms, 352 k-points, spin-polarised): 39 s on 16 vCPUs (AMD EPYC)."]}}